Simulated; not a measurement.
{"fragment": "C2H6", "formula": "C2H6", "face": "Ru(0001)", "about": "Part of a network of reactions for the thermal atomic layer deposition of Ru on itself. The slab was cut from the crystal at rev-vdW-DF2's lattice (a = 2.711, c = 4.276 Å), and is 6.4 Å thick, with its lowest 50% of atoms held. In rev-vdW-DF2's tests of this slab with Cl, CO and an adatom, a finer k-mesh than the energies' moved an energy of adsorption by up to 0.01 eV (0.5%), a wider cell (where the site was the same) by 0.01 eV (0.6%), and more held layers by 0.07 eV (3.3%), where the percentages are of those energies' mean size.", "method": "Plane-wave PAW DFT. rev-vdW-DF2 made the structures and vibrations, from starts that learned potentials proposed, and r²SCAN+rVV10, optB88-vdW and RPBE are single points on those structures. optB88-vdW is close kin to rev-vdW-DF2, so their agreement shows little, and RPBE has no dispersion, so it binds large fragments too weakly. A star marks what is adsorbed. Each fragment is alone in its cell on a clean face, where a film that grows is crowded and rough. Energies are electronic, with no zero-point energy unless they say so. The slab is Ru64, with its lowest 32 atoms held, in a cell of 1.02 nm² by 25 Å, with a dipole correction. Its k-mesh is 2×2 shifted for structures and 3×3 shifted for energies, which are extrapolated from a Gaussian smearing of 0.2 eV. Each energy had a search for lower electronic states. rev-vdW-DF2's also tested for a magnet, and the other methods have spin only where it found one. Free molecules and solids were relaxed in rev-vdW-DF2 too, in cells and meshes of their own, and each method has one cutoff for them and the slab. Atoms count as bonded within 1.22 times the sum of their covalent radii plus 0.1 Å, and hollows of different stacking aren't told apart. Wavenumbers are with the slab held still, so by the reduced mass the stretch of a bond to one of its atoms is too low, by up to about half where that atom is much the lighter.", "search": "The learned potential PET-MAD relaxed 40 starts, which were made by docking it at random sites. It then tried 16 changes to the lowest. Another learned potential relaxed 96 more starts. DFT relaxed 4 of the proposed structures.", "known_errors": ["Against 9 binding energies of H, O and small molecules on Ru, Rh and Ir, derived from measurements, the mean absolute error was 0.33 eV (29% of the mean size) in rev-vdW-DF2, 0.49 (43%) in r²SCAN+rVV10, 0.33 (29%) in optB88-vdW and 0.29 (25%) in RPBE. In rev-vdW-DF2, all of them were too strong. RPBE's error is mostly that of NH₃ and two alkanes, which it binds too weakly or not at all. In rev-vdW-DF2, 7 differences between them of over 0.2 eV (0.61 on average) were 25% off, and 100% had the right sign. So rev-vdW-DF2 missed our pass mark (0.2 eV and 25%, with differences under 50% off and 85% right in sign). Trends between faces are barely tested. No measured case had a halogen, a precursor or a large ligand, or was on Mo or a compound.", "A random 75 early fragments were searched again, about three times as hard and from another seed. In rev-vdW-DF2 that found a state over 0.1 eV lower (3% of a mean formation energy) in 6 of them, by at most 0.8 eV. The larger ones among them had had about 50 to 65 starts on PET-MAD, where later ones have 112."], "adsorption_energy_eV": {"reaction": "C2H6(g) → C2H6*", "rev-vdW-DF2": -0.27, "r²SCAN+rVV10": -0.38, "optB88-vdW": -0.32, "RPBE": 0.26, "range": "0.64 eV, 208% of their mean size (0.11 eV without RPBE)", "signs": "differ, but only by RPBE's"}, "formation_energy_eV": {"reaction": "2 CH4(g) → C2H6* + H2(g)", "rev-vdW-DF2": 0.44, "r²SCAN+rVV10": 0.43, "optB88-vdW": 0.4, "RPBE": 1.09, "range": "0.69 eV, 117% of their mean size (0.04 eV without RPBE)", "signs": "agree"}, "desorption": {"about": "Whole, by detailed balance with an ideal gas, assuming that every collision sticks with no barrier, on 15 sites a nm². It may react sooner. The adsorbate's atoms vibrate harmonically on a rigid slab, with imaginary modes and those under 50 cm⁻¹ raised to that, which understates the entropy of what is loosely bound.", "°C": [200, 300, 400], "rev-vdW-DF2_zero_point_change_on_adsorbing_eV": -0.02, "free_energy_of_adsorption_at_10_Pa_eV": {"rev-vdW-DF2": [0.7, 0.89, 1.08], "r²SCAN+rVV10": [0.59, 0.79, 0.98], "optB88-vdW": [0.65, 0.84, 1.04]}, "log10_rate_constant_per_s": {"rev-vdW-DF2": [11.6, 12.0, 12.2], "r²SCAN+rVV10": [10.5, 11.0, 11.4], "optB88-vdW": [11.1, 11.5, 11.8], "range": [1.1, 1.0, 0.8]}, "unbound_at_this_structure_or_too_weakly_bound_for_a_rate_in": ["RPBE"]}, "in_rev-vdW-DF2": {"bonded": "no bond to the slab", "bonds_to_the_slab_Å": "none, and the nearest contact is 2.36 Å", "own_bonds_Å": {"C1–H2": 1.12, "C1–H3": 1.1, "C1–H4": 1.1, "C1–C5": 1.52, "C5–H6": 1.1, "C5–H7": 1.1, "C5–H8": 1.12}, "bader_charge_e": -0.01, "bader_charges_e": {"C1": 0.03, "H2": -0.04, "H3": 0.0, "H4": 0.01, "C5": 0.03, "H6": 0.01, "H7": 0.0, "H8": -0.04}, "work_function_eV": {"clean": 5.3, "with_it": 4.87}, "largest_move_of_a_slab_atom_Å": 0.02, "wavenumbers_cm-1": "20 40 69 79 106 166 326 765 791 989 1131 1168 1333 1346 1393 1397 1429 1430 2739 2753 2960 2965 3004 3016", "structure_Å": "C1 0.00 0.00 3.26; H2 0.54 -0.40 2.36; H3 0.12 1.09 3.24; H4 0.54 -0.40 4.13; C5 -1.46 -0.42 3.25; H6 -2.00 -0.03 4.12; H7 -1.58 -1.51 3.23; H8 -1.99 -0.01 2.36"}, "run_times": ["a search for a fragment's poses with the learned potential PET-MAD (72 atoms): 127 s on 16 vCPUs (AMD EPYC).", "relaxations with a learned potential, and not DFT (72 atoms): 11 s on one shared H100.", "rev-vdW-DF2 relaxation of a slab, 5 runs (64 to 72 atoms): 29 to 327 s each on 16 vCPUs (AMD EPYC).", "rev-vdW-DF2 single point on a slab, with a search for lower electronic states, 3 runs (64 to 72 atoms): 18 to 319 s each on 16 vCPUs (AMD EPYC).", "r²SCAN+rVV10 single point on a slab, with a search for lower electronic states, 2 runs (64 to 72 atoms): 115 to 119 s each on 16 vCPUs (AMD EPYC).", "optB88-vdW single point on a slab, with a search for lower electronic states, 2 runs (64 to 72 atoms): 35 to 50 s each on 16 vCPUs (AMD EPYC).", "RPBE single point on a slab, with a search for lower electronic states, 2 runs (64 to 72 atoms): 31 to 36 s each on 16 vCPUs (AMD EPYC).", "rev-vdW-DF2 force constants of an adsorbate by finite differences in the DFT code, 2 runs (72 atoms): 271 to 297 s each on 16 vCPUs (AMD EPYC)."]}